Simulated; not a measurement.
{"formula": "Cr2VO5", "space_group": "I4_1/amd", "property": "orbital make-up of the electronic states", "method": {"name": "r²SCAN+U (U = 1 eV on Cr and 1 eV on V), with Löwdin's projections of the states", "program": "our DFT code", "known_error": "In our tests on eleven compounds of Cr to Ni, VASP's U, which acts on other orbitals than our DFT code's, gave the d states 1 to 9 points more of the valence edge, in one made the lowest empty state another band's, and moved the d states' centre up by up to 0.4 eV and the anion's p down by up to 0.6 in the five where those were compared, while another choice of orbitals often changes a share by 10 to 60% of itself."}, "notes": ["Our DFT code projects the states on free atoms' orbitals, made orthogonal by Löwdin's method, and our own script averages over energy, so counts and shares are approximate.", "A shell's centre is the mean energy of the middle 80% of its filled states, over all its element's atoms, and its marks are the means around their 10% and 90% points. Its count includes its share of the bonds, so a formally empty shell has one too.", "What a shell has below the lowest energy that is counted, as in the 2s bands of N, O and F, is left out, so its count can be short.", "Energies are from the valence-band top, and states are counted down to −12 eV. A shell may have gaps between its marks, so its centre is a mean and needn't be a level. Weight in a distant band can pull a mark far out, and the centre too.", "The U lowers the filled states of the shell that it acts on and raises the empty ones, so these figures depend on its size.", "The shares of the highest filled and the lowest empty state are means over any states that are degenerate with them. Those within 0.3 eV can differ, since a flatter band nearby can outweigh that state.", "The rest of the states lies in shells that aren't named, such as most elements' outer s, or in no orbital, as between the atoms. Most metals' empty p shells aren't projected on, so their neighbours' counts and shares take in part of that weight.", "The remaining notes are on the crystal's structure and ground state.", "In our tests on oxides, the gap in r²SCAN with a U missed measured ones by 0.5 eV on average, and was about as often too wide as too narrow.", "r²SCAN+U can choose the wrong magnetic order, or give one to a crystal that really has none."], "caution": "The crystal's structure or ground state is in some doubt; see the notes after the results.", "structure": {"origin_choice": 2, "cell": {"a": 5.506, "c": 12.516}, "sites": [["Cr", "8c", 0, 0, 1], ["V", "4b", 0, 0.25, 0.375], ["O", "4a", 0, 0.75, 0.125], ["O", "16h", 0, 0.0191, 0.7013]], "relaxed_in": "r²SCAN+U (U = 1 eV on Cr and 1 eV on V)", "starting_structure": "a calculated one from the Alexandria database"}, "values": {"filled_shells": {"Cr 3d": {"electrons_per_atom": 4.1, "centre_eV": -3.49, "lower_mark_eV": -6.6, "upper_mark_eV": -1.6}, "V 3d": {"electrons_per_atom": 3.0, "centre_eV": -4.52, "lower_mark_eV": -6.9, "upper_mark_eV": -0.4}, "O 2p": {"electrons_per_atom": 4.9, "centre_eV": -4.94, "lower_mark_eV": -6.8, "upper_mark_eV": -2.8}}, "shares_within_0.3_eV_of_the_valence_band_top_percent": {"V 3d": 62, "O 2p": 23, "Cr 3d": 11, "the rest": 4}, "shares_within_0.3_eV_of_the_conduction_band_bottom_percent": {"V 3d": 44, "Cr 3d": 29, "O 2p": 17, "the rest": 9}, "shares_of_the_highest_filled_state_percent": {"V 3d": 70, "O 2p": 27, "the rest": 4}, "shares_of_the_lowest_empty_state_percent": {"V 3d": 72, "O 2p": 21, "the rest": 7}, "other_spins_edge_below_the_valence_band_top_eV": 2.62, "other_spins_edge_above_the_conduction_band_bottom_eV": 0.53, "top_and_bottom_have_opposite_spins": false}, "ground_state": {"method": "r²SCAN+U", "program": "our DFT code", "energy_above_hull_meV_per_atom": 84, "magnetic_order": "ferromagnetic"}, "notes_on_the_results": {"notes": ["The remaining notes are on the crystal's structure and ground state.", "The gap depends on the magnetic order: on the k-points of the final runs in r²SCAN+U, an order with opposed spins at +12.9 meV per Cr or V atom has a gap about 0.4 eV wider than the given order's.", "The electrons with a U may settle in several states, and this is the lowest that a search found in this cell."]}, "run_times": {"this_property": ["Our DFT code, r²SCAN+U single point with density of states (16 atoms, 6×6×6 k-mesh, 11×11×11 k-mesh for the density of states, spin-polarised): 32 s on 16 vCPUs (AMD EPYC)."]}}